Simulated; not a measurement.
{"formula": "BiVO4", "space_group": "I4_1/amd", "property": "the elastic constants, and the bulk, shear and Young's moduli", "method": {"name": "small strains, starting from the crystal as relaxed in MS2", "program": "VASP 6.6.1", "run_in": "MS2", "as_run": ["VASP strained the relaxed crystal, in MS2."], "by_quantity": ["bulk modulus: MS2, Hill's mean"], "in_general": "The cell is strained slightly along each independent direction, its atoms are relaxed, and the elastic constants are read from the stresses, in the ground state's own method and magnetic order. The moduli are Hill's means for a dense polycrystal at 0 K. They say how a perfect crystal gives at first, and nothing of when it yields or breaks. Our DFT code, VASP or ABINIT gives the forces and stresses, and our own scripts fit the constants to them. Outside our DFT code they also relax the atoms, and they correct VASP's stress for its cutoff."}, "notes": ["VASP strained the relaxed crystal, in MS2."], "caution": "Some of these results are doubtful; see the notes after them.", "structure": {"origin_choice": 2, "cell": {"a": 7.312, "c": 6.412}, "sites": [["Bi", "4a", 0, 0.75, 0.125], ["V", "4b", 0, 0.25, 0.375], ["O", "16h", 0, 0.0689, 0.205]], "relaxed_in": "MS2", "starting_structure": "a measured one from the Crystallography Open Database"}, "values": {"bulk_modulus_in_GPa": 122, "shear_modulus_in_GPa": 39, "Young's_modulus_in_GPa": 105}, "notes_on_the_results": {"notes": ["Elastic constants in GPa (atoms relaxed under strains of about 1%, x along a and y in the plane of a and b): C₁₁ = 199, C₁₂ = 45.7, C₁₃ = 90.5, C₃₃ = 287, C₄₄ = 37.9, C₆₆ = 11.3.", "A polycrystal, by Hill's mean: bulk modulus 122 GPa, shear modulus 38.8 GPa, Young's modulus 105 GPa, Poisson's ratio 0.36. The crystal is so anisotropic that the mean is only a rough guide, since Reuss's and Voigt's bounds put the shear modulus between 29.7 and 48.0 GPa."]}, "run_times": {"this_calculation": ["The learned potential PET-OMat, finite-difference Hessian to precondition DFT's relaxation, 4 runs (12 atoms): 12 to 15 s each on 4 vCPUs (AMD EPYC), summing to 55 s.", "VASP, MS2 relaxation in a fixed cell for the elastic constants, 4 runs (12 atoms, 5×5×5 k-mesh): from 6.7 min (3 steps) to 12 min (4 steps) on 16 vCPUs (AMD EPYC), summing to 38 min.", "Together these used 10 vCPU-hours."]}}